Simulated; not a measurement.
{"formula": "Sc4AuCBi", "space_group": "Cmcm", "property": "Mössbauer parameters", "of": {"nucleus": "197Au"}, "method": {"name": "r²SCAN", "program": "dft", "known_error": "Those of linear gold(I) were 11 to 38% too small, and those of square-planar gold(III) up to 1.9 mm/s off, most of all where the measured one is near zero."}, "notes": ["Spin–orbit coupling is left out, which can move the gradients at and beside Au and Bi. In our tests it moved some heavy elements' by next to nothing, and Bi's in Bi₂Se₃ by over half.", "The line was fitted to shifts from −1.47 to +2.45 mm/s, so one outside that range may be further off."], "values": {"sites": {"Au": {"isomer_shift_mm_per_s": null, "quadrupole_splitting_mm_per_s": 3.96, "Vzz_1e21_V_per_m2": 36.4, "asymmetry": 0.39, "Vzz_axis": "along b (towards a neighbouring Sc)"}}}, "structure": {"cell": {"a": 6.348, "b": 14.342, "c": 6.315}, "sites": [["Sc", "4c", 0, 0.08, 0.25], ["Sc", "4c", 0, 0.4021, 0.25], ["Sc", "8d", 0.25, 0.25, 0], ["Au", "4c", 0, 0.884, 0.25], ["C", "4c", 0, 0.2469, 0.25], ["Bi", "4c", 0, 0.6056, 0.25]], "relaxed_in": "r²SCAN", "starting_structure": "a calculated one from the Alexandria database"}, "ground_state": {"method": "r²SCAN", "program": "dft", "energy_above_hull_meV_per_atom": 45, "magnetic_order": "none"}, "notes_on_the_results": {"notes": ["The parameters are for atoms at rest. Velocities are for the γ ray of 77.3 keV. The splitting has the sign of eQVzz, for the ground level's tabulated quadrupole moment Q of +547 mb (Stone, IAEA, INDC(NDS)-0833, 2021).", "At Au the isomer shift comes out as +5.84 mm/s.", "By Löwdin's projections in the DFT code, Au's d orbitals hold 9.61 electrons, and dxy + dx²−y² − (dxz + dyz)/2 − dz² is +0.02, with z along the axis of Vzz. These counts move charge from anions to cations, so they compare only between sites with like neighbours, and to about 0.03 electron. A positive imbalance makes Vzz more positive, but uneven p orbitals, which aren't counted, often outweigh it.", "The isomer shift is against a source in Pt, from the density at the nucleus by a straight line that is fitted to the measured shifts of 12 sites. It misses those by nearly a fifth of their range, so the shift isn't given as a value."]}, "run_times": {"this_property": ["r²SCAN single point with electric field gradients (14 atoms, 600 k-points): 85 s on 4 vCPUs (Intel Xeon).", "r²SCAN single point with electric field gradients on a coarser k-mesh as a check (14 atoms, 320 k-points): 43 s on 4 vCPUs (Intel Xeon).", "r²SCAN single point (14 atoms, 320 k-points): 26 s on 16 vCPUs (Intel Xeon).", "Together these used 15 vCPU-minutes."]}}